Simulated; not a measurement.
{"formula": "Rh2Au2Zn3", "space_group": "R-3m", "property": "electric field gradients and quadrupole couplings", "method": {"name": "r²SCAN", "program": "dft", "known_error": "These runs use's own PAW data, which differ from the ground state's."}, "notes": ["The gradients are for atoms at rest. Vzz is the tensor's principal value of largest size. A coupling is the size of eQVzz/h, for the isotope's tabulated quadrupole moment Q (Stone, IAEA, INDC(NDS)-0833, 2021). A site's number counts its element's sites in the structure's order.", "Spin–orbit coupling is left out, which can move the gradients at and beside Au. In our tests it moved some heavy elements' by next to nothing, and Bi's in Bi₂Se₃ by over half."], "caution": "Some of these results are doubtful; see the notes after them.", "structure": {"cell": {"a": 4.222, "c": 20.684}, "sites": [["Rh", "6c", 0, 0, 0.3786], ["Au", "6c", 0, 0, 0.1287], ["Zn", "3a", 0, 0, 0], ["Zn", "6c", 0, 0, 0.2552]], "relaxed_in": "r²SCAN", "starting_structure": "a calculated one from the Alexandria database"}, "values": {"sites": {"Rh": {"Vzz_1e21_V_per_m2": -1.21, "asymmetry": 0.0}, "Au": {"Vzz_1e21_V_per_m2": 0.84, "asymmetry": 0.0, "Vzz_axis": "along c (towards a neighbouring Zn)", "isotope": "197Au", "quadrupole_coupling_size_MHz": 11.1, "highest_NQR_line_MHz": 5.55}, "Zn1": {"Vzz_1e21_V_per_m2": 1.96, "asymmetry": 0.0, "isotope": "67Zn", "quadrupole_coupling_size_MHz": 5.78, "highest_NQR_line_MHz": 1.73}, "Zn2": {"Vzz_1e21_V_per_m2": -0.67, "asymmetry": 0.0, "isotope": "67Zn", "quadrupole_coupling_size_MHz": 1.96, "highest_NQR_line_MHz": 0.589}}}, "ground_state": {"method": "r²SCAN", "program": "dft", "energy_above_hull_meV_per_atom": 96, "magnetic_order": "none"}, "notes_on_the_results": {"notes": ["At Au, a coarser mesh of k-points changes the gradient by 9%.", "By Löwdin's projections in the DFT code, Au's d orbitals hold 9.75 electrons, and dxy + dx²−y² − (dxz + dyz)/2 − dz² is +0.02, with z along the axis of Vzz. These counts move charge from anions to cations, so they compare only between sites with like neighbours, and to about 0.03 electron. A positive imbalance makes Vzz more positive, but uneven p orbitals, which aren't counted, often outweigh it.", "The gradient at Au is less sure than the known error says. Those of linear gold(I) were 11 to 38% too small, and those of square-planar gold(III) up to 1.9 mm/s off, most of all where the measured one is near zero.", "At Rh, Zn1 and Zn2, a coarser mesh of k-points may change the gradient by up to a quarter, or by 0.04 × 10²¹ V/m² where it is small."]}, "run_times": {"this_property": ["r²SCAN single point with electric field gradients (7 atoms, 4,000 k-points): 2.1 min on 4 vCPUs (Intel Xeon).", "r²SCAN single point with electric field gradients on a coarser k-mesh as a check (7 atoms, 1,728 k-points): 36 s on 4 vCPUs (Intel Xeon).", "r²SCAN single point (7 atoms, 864 k-points): 33 s on 4 vCPUs (Intel Xeon).", "Together these used 13 vCPU-minutes."]}}